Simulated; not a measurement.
{"series": "The ions of TiFₙ(NMe2), in the gas", "what_changes": "the number of F ligands, n", "about": "These values are gathered from the members' own records, and the series may have further members that aren't given here. A pair of members is compared in the methods that have both. The methods disagree on it if two put it in opposite orders, each by more than any stated margin, and it's otherwise too close to tell if one is within that margin. Signs are counted likewise. A percentage is null where the mean size is within the margin. Agreement between methods doesn't show that they're right.", "quantities": [{"quantity": "the vertical ionisation energy, in eV", "methods_and_checks": ["Single points in PySCF, in a triple-zeta basis with diffuse functions (quadruple zeta for CCSD(T)), on ωB97X-D3(BJ) structures, with a shared spin–orbit shift and, unless the value is vertical, zero-point energy. A member may never have been made. The check that follows covers only the members that are marked as within it. On 24 measured vertical ionisation energies of transition metals' compounds (d⁰ and d¹⁰ halides and oxides, metallocenes and two carbonyls), ωB97M-V is off by a mean of 0.22 eV (2.3%), which passes the limit of 5% that was set beforehand, as do its trends."], "members": [{"member": "Ti(NMe2)", "note": "In r²SCAN-D4, Ti(NMe2)⁺ at the neutral's structure slid away from the electronic state that it started in. The doublet of Ti(NMe2) lies too close to its quartet to be sure of its spin.", "ωB97M-V": 5.96, "PBE0-D3(BJ)": 6.09, "r²SCAN-D4": 6.06, "B2GP-PLYP-D3(BJ)": 6.0, "CCSD(T)": 6.1}, {"member": "TiF(NMe2)", "ωB97M-V": 6.64, "PBE0-D3(BJ)": 6.67, "r²SCAN-D4": 6.67, "B2GP-PLYP-D3(BJ)": 6.67, "CCSD(T)": 6.67}, {"member": "TiF2(NMe2)", "note": "In the reference determinant of CCSD(T), TiF2(NMe2)⁺ at the neutral's structure is a mixture of spins (⟨S²⟩ is 0.53, against 0.00 for a pure singlet), which makes CCSD(T) less sure.", "ωB97M-V": 7.82, "PBE0-D3(BJ)": 7.7, "r²SCAN-D4": 7.41, "B2GP-PLYP-D3(BJ)": 7.46, "CCSD(T)": 7.8}, {"member": "TiF3(NMe2)", "ωB97M-V": 9.44, "PBE0-D3(BJ)": 9.33, "r²SCAN-D4": 9.18, "B2GP-PLYP-D3(BJ)": 9.53, "CCSD(T)": 9.62}], "agreement": {"margin": 0.05, "all methods": {"on_each_member's_sign": {"agree": 4, "disagree": 0}, "on_each_pair's_order": {"agree": 6, "disagree": 0}}, "PBE0-D3(BJ) against ωB97M-V": {"on_each_member's_sign": {"agree": 4, "disagree": 0}, "on_each_pair's_order": {"agree": 6, "disagree": 0}, "mean_difference": -0.0175, "mean_absolute_difference_as_percent_of_the_mean_size": 1.3, "mean_absolute_difference_in_changes_between_members_as_percent_of_their_mean_size": 7.7}, "r²SCAN-D4 against ωB97M-V": {"on_each_member's_sign": {"agree": 4, "disagree": 0}, "on_each_pair's_order": {"agree": 6, "disagree": 0}, "mean_difference": -0.135, "mean_absolute_difference_as_percent_of_the_mean_size": 2.7, "mean_absolute_difference_in_changes_between_members_as_percent_of_their_mean_size": 15.7}, "B2GP-PLYP-D3(BJ) against ωB97M-V": {"on_each_member's_sign": {"agree": 4, "disagree": 0}, "on_each_pair's_order": {"agree": 6, "disagree": 0}, "mean_difference": -0.05, "mean_absolute_difference_as_percent_of_the_mean_size": 1.7, "mean_absolute_difference_in_changes_between_members_as_percent_of_their_mean_size": 11.7}, "CCSD(T) against ωB97M-V": {"on_each_member's_sign": {"agree": 4, "disagree": 0}, "on_each_pair's_order": {"agree": 6, "disagree": 0}, "mean_difference": 0.0825, "mean_absolute_difference_as_percent_of_the_mean_size": 1.2, "mean_absolute_difference_in_changes_between_members_as_percent_of_their_mean_size": 6.1}}}, {"quantity": "the adiabatic ionisation energy, in eV", "methods_and_checks": ["Single points in PySCF, in a triple-zeta basis with diffuse functions (quadruple zeta for CCSD(T)), on ωB97X-D3(BJ) structures, with a shared spin–orbit shift and, unless the value is vertical, zero-point energy. A member may never have been made. Each ion has the lowest form that any start reached. Other isomers weren't searched for, and may lie lower. The check that follows covers only the members that are marked as within it. On 23 measured adiabatic ionisation energies of transition metals' compounds (small oxides, carbonyls, Cp compounds and three monofluorides), ωB97M-V is off by a mean of 0.22 eV (2.9%), which passes the limit of 5% that was set beforehand, as do its trends."], "members": [{"member": "Ti(NMe2)", "note": "The doublet of Ti(NMe2) lies too close to its quartet to be sure of its spin. In B2GP-PLYP-D3(BJ), Ti(NMe2)⁺ slid away from the electronic state that it started in.", "ωB97M-V": 5.81, "PBE0-D3(BJ)": 5.89, "r²SCAN-D4": 5.86, "B2GP-PLYP-D3(BJ)": 5.89, "CCSD(T)": 5.91}, {"member": "TiF(NMe2)", "ωB97M-V": 6.5, "PBE0-D3(BJ)": 6.52, "r²SCAN-D4": 6.55, "B2GP-PLYP-D3(BJ)": 6.48, "CCSD(T)": 6.53}, {"member": "TiF2(NMe2)", "ωB97M-V": 7.59, "PBE0-D3(BJ)": 7.48, "r²SCAN-D4": 7.27, "B2GP-PLYP-D3(BJ)": 7.32, "CCSD(T)": 7.41}, {"member": "TiF3(NMe2)", "ωB97M-V": 8.79, "PBE0-D3(BJ)": 8.68, "r²SCAN-D4": 8.59, "B2GP-PLYP-D3(BJ)": 8.88, "CCSD(T)": 8.97}], "agreement": {"margin": 0.05, "all methods": {"on_each_member's_sign": {"agree": 4, "disagree": 0}, "on_each_pair's_order": {"agree": 6, "disagree": 0}}, "PBE0-D3(BJ) against ωB97M-V": {"on_each_member's_sign": {"agree": 4, "disagree": 0}, "on_each_pair's_order": {"agree": 6, "disagree": 0}, "mean_difference": -0.03, "mean_absolute_difference_as_percent_of_the_mean_size": 1.1, "mean_absolute_difference_in_changes_between_members_as_percent_of_their_mean_size": 7.0}, "r²SCAN-D4 against ωB97M-V": {"on_each_member's_sign": {"agree": 4, "disagree": 0}, "on_each_pair's_order": {"agree": 6, "disagree": 0}, "mean_difference": -0.105, "mean_absolute_difference_as_percent_of_the_mean_size": 2.2, "mean_absolute_difference_in_changes_between_members_as_percent_of_their_mean_size": 13.6}, "B2GP-PLYP-D3(BJ) against ωB97M-V": {"on_each_member's_sign": {"agree": 4, "disagree": 0}, "on_each_pair's_order": {"agree": 6, "disagree": 0}, "mean_difference": -0.03, "mean_absolute_difference_as_percent_of_the_mean_size": 1.6, "mean_absolute_difference_in_changes_between_members_as_percent_of_their_mean_size": 11.8}, "CCSD(T) against ωB97M-V": {"on_each_member's_sign": {"agree": 4, "disagree": 0}, "on_each_pair's_order": {"agree": 6, "disagree": 0}, "mean_difference": 0.0325, "mean_absolute_difference_as_percent_of_the_mean_size": 1.7, "mean_absolute_difference_in_changes_between_members_as_percent_of_their_mean_size": 11.5}}}, {"quantity": "the adiabatic electron affinity, in eV", "methods_and_checks": ["Single points in PySCF, in a triple-zeta basis with diffuse functions (quadruple zeta for CCSD(T)), on ωB97X-D3(BJ) structures, with a shared spin–orbit shift and, unless the value is vertical, zero-point energy. A member may never have been made. Each ion has the lowest form that any start reached. Other isomers weren't searched for, and may lie lower. The check that follows covers only the members that are marked as within it. On 36 measured adiabatic electron affinities of transition metals' compounds (mostly oxides and carbonyls, with only two halides), ωB97M-V is off by a mean of 0.20 eV (9.8%), which passes the limit of 12% that was set beforehand, as do its trends."], "members": [{"member": "Ti(NMe2)", "note": "The doublet of Ti(NMe2) lies too close to its quartet to be sure of its spin.", "ωB97M-V": 0.77, "PBE0-D3(BJ)": 0.57, "r²SCAN-D4": 0.48, "B2GP-PLYP-D3(BJ)": 0.68, "CCSD(T)": 0.87}, {"member": "TiF(NMe2)", "note": "In the reference determinant of CCSD(T), TiF(NMe2)⁻ is a mixture of spins (⟨S²⟩ is 0.99, against 0.75 for a pure doublet), which makes CCSD(T) and B2GP-PLYP-D3(BJ) less sure.", "ωB97M-V": 0.65, "PBE0-D3(BJ)": 0.47, "r²SCAN-D4": 0.42, "B2GP-PLYP-D3(BJ)": 0.45, "CCSD(T)": 0.71}, {"member": "TiF2(NMe2)", "note": "The methods disagree on the spin of TiF2(NMe2)⁻: in CCSD(T) the singlet, at the neutral's structure, is 0.12 eV below the relaxed triplet that is given, in electronic energy. In CCSD(T) the vertical affinity is above the adiabatic one, by up to 0.12 eV in electronic energy, which a method's own lowest structures and states couldn't give. These are single points on ωB97X-D3(BJ)'s, so at least one of the two values is poor there. The singlet of TiF2(NMe2)⁻ lies too close to its triplet to be sure of its spin.", "ωB97M-V": 0.51, "PBE0-D3(BJ)": 0.51, "r²SCAN-D4": 0.36, "B2GP-PLYP-D3(BJ)": 0.43}, {"member": "TiF3(NMe2)", "ωB97M-V": 1.24, "PBE0-D3(BJ)": 1.05, "r²SCAN-D4": 0.67, "B2GP-PLYP-D3(BJ)": 1.01, "CCSD(T)": 1.05}]}, {"quantity": "the peak of the total cross section for ionisation by electrons, in Å²", "methods_and_checks": ["The binary-encounter-Bethe (BEB) model, on PySCF's Hartree–Fock orbitals with its threshold moved to DFT's ionisation energy, or on G₀W₀'s levels from ωB97X-D3(BJ). Both have core potentials beyond Ne. On 1 measured peak cross section of a transition metal's compound, BEB on Hartree–Fock's levels is off by 0.30 Å² (2.0%), but that is too few to judge."], "members": [{"member": "Ti(NMe2)", "note": "The doublet of Ti(NMe2) lies too close to its quartet to be sure of its spin.", "BEB on Hartree–Fock's levels": 12.7, "BEB on G₀W₀'s levels": 14.5}, {"member": "TiF(NMe2)", "BEB on Hartree–Fock's levels": 12.1, "BEB on G₀W₀'s levels": 14.0}, {"member": "TiF2(NMe2)", "BEB on Hartree–Fock's levels": 12.2, "BEB on G₀W₀'s levels": 14.1}, {"member": "TiF3(NMe2)", "BEB on Hartree–Fock's levels": 12.4, "BEB on G₀W₀'s levels": 14.6}], "agreement": {"BEB on G₀W₀'s levels against BEB on Hartree–Fock's levels": {"on_each_member's_sign": {"agree": 4, "disagree": 0}, "on_each_pair's_order": {"agree": 5, "disagree": 1}, "mean_difference": 1.95, "mean_absolute_difference_as_percent_of_the_mean_size": 15.8, "mean_absolute_difference_in_changes_between_members_as_percent_of_their_mean_size": 60.0}}}, {"quantity": "the mean static electronic polarisability, in Å³", "methods_and_checks": ["ωB97M-V without its VV10 term, in PySCF, with all electrons in x2c-TZVPPall and diffuse functions. The polarisability is the electronic part alone, from the dipole in small static fields. The check that follows covers only the members that are marked as within it. On 16 measured polarisabilities (of hydrides, halides, three metallocenes and OsO4), ωB97M-V is off by a mean of 0.31 Å³ (3.6%), which passes the limit of 6% that was set beforehand, as do its trends."], "members": [{"member": "Ti(NMe2)", "note": "The doublet of Ti(NMe2) lies too close to its quartet to be sure of its spin.", "ωB97M-V": 19.9}, {"member": "TiF(NMe2)", "ωB97M-V": 13.4}, {"member": "TiF2(NMe2)", "ωB97M-V": 10.4}, {"member": "TiF3(NMe2)", "ωB97M-V": 10.3}]}]}